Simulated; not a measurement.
{"formula": "Mg(BF4)F", "space_group": "C2/c", "property": "Seebeck coefficient against doping and temperature", "of": {"carriers": "holes"}, "method": {"name": "Boltzmann equation at a constant relaxation time, on HSE06's bands with spin–orbit coupling, as our own script fitted them to its levels and r²SCAN's", "program": "The DFT code and BoltzTraP2 26.3.1", "known_error": "In our only tests with gaps over 1 eV in r²SCAN, on three oxides and TiCoSb, whose gaps reach 2.2 eV, it fell short of all 14 measured coefficients, typically by a third."}, "notes": ["BoltzTraP2 interpolated the bands from 117 k-points that symmetry leaves distinct, and misses further points near the edges by about 1 meV.", "Each mass is that of one parabolic band with as many holes and the same conductivity or Seebeck coefficient.", "The values without an axis are for grains of all orientations side by side. In so low a symmetry the axes are the conductivity's principal ones, which are found anew at each doping and temperature.", "While one sign of carrier conducts, the coefficient depends on how the relaxation time changes with energy, and not on its length. The second set of values has scattering in proportion to the density of states, which in doped crystals missed measurements by more, nearly always falling short, and sometimes had the wrong sign.", "Doping only moves the Fermi level in the static crystal's bands, which is crude at 10²¹ per cm³. Phonon drag and polarons are left out, and whether the crystal can be so doped or so heated isn't calculated.", "The remaining notes are on the crystal's structure and ground state.", "The gap of a halide in r²SCAN is typically 25 to 35% too narrow, by our tests."], "caution": "Some of these results are doubtful; see the notes after them.", "values": {"net_doping_per_cm3": [1e+18, 1e+19, 1e+20, 1e+21], "seebeck_coefficient_microvolt_per_K": {"300 K": [852, 654, 455, 256], "600 K": [896, 698, 499, 300], "900 K": [915, 717, 518, 319]}, "seebeck_coefficient_with_scattering_by_density_of_states_microvolt_per_K": {"300 K": [837, 638, 440, 244], "600 K": [895, 696, 498, 300], "900 K": [916, 718, 519, 320]}, "seebeck_coefficient_by_axis_microvolt_per_K": {"best conducting": {"300 K": [847, 648, 450, 251], "600 K": [883, 685, 486, 287], "900 K": [900, 701, 503, 303]}, "second": {"300 K": [858, 659, 461, 261], "600 K": [900, 702, 503, 304], "900 K": [920, 722, 524, 324]}, "third": {"300 K": [867, 668, 470, 273], "600 K": [942, 743, 545, 347], "900 K": [953, 755, 556, 357]}}, "conductivity_over_relaxation_time_1e18_per_ohm_m_s": {"300 K": [0.00059, 0.0059, 0.059, 0.56], "600 K": [0.00033, 0.0033, 0.033, 0.32], "900 K": [0.00023, 0.0023, 0.023, 0.23]}, "conductivity_over_relaxation_time_by_axis_1e18_per_ohm_m_s": {"best conducting": {"300 K": [0.001, 0.01, 0.1, 0.99], "600 K": [0.00055, 0.0055, 0.054, 0.53], "900 K": [0.00036, 0.0036, 0.036, 0.35]}, "second": {"300 K": [0.00055, 0.0055, 0.054, 0.52], "600 K": [0.00031, 0.0031, 0.031, 0.3], "900 K": [0.00023, 0.0023, 0.023, 0.22]}, "third": {"300 K": [0.00018, 0.0018, 0.018, 0.17], "600 K": [0.00013, 0.0013, 0.013, 0.13], "900 K": [0.00011, 0.0011, 0.011, 0.11]}}, "fermi_level_below_the_valence_band_top_eV": {"300 K": [-0.22, -0.16, -0.1, -0.04], "600 K": [-0.48, -0.36, -0.24, -0.12], "900 K": [-0.75, -0.57, -0.39, -0.21]}, "conductivity_mass_in_electron_masses": {"300 K": [48, 48, 48, 50], "600 K": [85, 85, 86, 88], "900 K": [120, 120, 120, 120]}, "seebeck_mass_in_electron_masses": {"300 K": [16, 16, 16, 15], "600 K": [11, 11, 11, 11], "900 K": [8.7, 8.7, 8.7, 8.5]}, "highest_power_factor_over_relaxation_time_1e10_W_per_m_K2_s": {"300 K": 3.7, "600 K": 2.9, "900 K": 2.3}, "doping_at_that_power_factor_per_cm3": {"300 K": 1e+21, "600 K": 1e+21, "900 K": 1e+21}, "seebeck_coefficient_at_that_power_factor_microvolt_per_K": {"300 K": 256, "600 K": 300, "900 K": 319}, "gap_of_these_bands_eV": 9.92}, "structure": {"cell": {"a": 7.327, "b": 7.101, "c": 7.19, "beta": 119.55}, "sites": [["Mg", "4a", 0, 0, 0], ["B", "4e", 0, 0.3886, 0.25], ["F", "4e", 0, 0.9233, 0.25], ["F", "8f", -0.0049, 0.2749, 0.0875], ["F", "8f", 0.1786, 0.5019, 0.3365]], "relaxed_in": "r²SCAN", "starting_structure": "a calculated one from the Alexandria database"}, "ground_state": {"method": "r²SCAN", "program": "dft", "energy_above_hull_meV_per_atom": 16, "magnetic_order": "none"}, "notes_on_the_results": {"notes": ["The holes are so heavy that they may hop rather than move in bands, which the calculation assumes.", "The bands are r²SCAN's, corrected by a fit to HSE06's own levels at 44 k-points. Near the edges the fit misses a point that is left out of it by about 1 meV, on average.", "The bands have a gap of 9.92 eV, against a gap of 8.48 eV in r²SCAN with spin–orbit coupling.", "Within 0.3 eV of their top, the valence bands have maxima at the zone-boundary point k = (0.5, 0.5, 0) (one valley), at the zone-boundary point k = (0, 0, 0.5) (one valley, 0.03 eV lower), at the zone-boundary point k = (0, 1, 0) (one valley, 0.11 eV lower) and at the zone-boundary point k = (1, 0, −0.5) (one valley, 0.15 eV lower). Here k is in the reciprocal axes of the conventional cell. Valleys with a barrier of under 15 meV between them count as one.", "The highest power factor is sought among the dopings of 10¹⁷ to 10²¹ per cm³ that give the coefficient the carriers' own sign, and leave the Fermi level within 0.5 eV of the gap. At 300, 600 and 900 K it is still rising at one of those limits."]}, "run_times": {"this_property": ["r²SCAN+SOC single point with band energies, 4 runs (14 atoms, 64 k-points): from 7 s (bands at 13 k-points) to 19 s (bands at 82 k-points) on 16 vCPUs (AMD EPYC), summing to 50 s.", "Gaussian-process model of a hybrid's correction to the bands, 3 runs: 1 s each on 4 vCPUs (Intel Xeon), summing to 3 s.", "HSE06+SOC single point with band energies, 2 runs (14 atoms, 32 k-points, light settings): 52 s (bands at 13 k-points) and 56 s (bands at 18 k-points) on 16 vCPUs (AMD EPYC).", "BoltzTraP2, band interpolation and Boltzmann transport (14 atoms, 7 bands, 117 irreducible k-points): 6 s on 4 vCPUs (Intel Xeon).", "BoltzTraP2, band interpolation and search for valleys (14 atoms, 7 bands, 117 irreducible k-points): 3 s on 4 vCPUs (Intel Xeon).", "Together these used 43 vCPU-minutes."]}}